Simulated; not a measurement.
{"title": "On α-AlF₃(01-12) at its fivefold site, one Al atom takes 2 CH₃CN", "sort": "ligand addition", "process": "A model of a step in thermal atomic layer etching. Materials and reagents are varied systematically, so this pair needn't be a known or workable etch.", "surface": "α-AlF₃(01-12) at its fivefold site. The reacting atom is one of the top Al atoms, chosen for its low coordination. It starts with 5 F as neighbours, of which no F is terminal.", "notation": "Each energy is that of its equation's right side less the left, so it's negative where energy is released. What isn't in square brackets is a gas.", "series": [{"series": "On fluorides and fluorinated surfaces, a metal atom takes 2 CH₃CN", "what_changes": "the surface", "here": "α-AlF₃(01-12) at its fivefold site"}, {"series": "On surfaces of AlF₃, a metal atom takes 2 CH₃CN", "what_changes": "the face or the site", "here": "α-AlF₃(01-12) at its fivefold site"}, {"series": "On α-AlF₃(01-12) at its fivefold site, one Al atom takes 2 of a neutral base", "what_changes": "the ligand", "here": "CH₃CN"}, {"series": "On α-AlF₃(01-12) at its fivefold site, one Al atom takes one CH₃CN after another", "what_changes": "their number", "here": 2}], "method": {"slab": "The slab was cut from the crystal, at r²SCAN+rVV10's lattice, as a stoichiometric and nonpolar one whose ending the learned potential PET-MAD chose. Both its sides were relaxed in r²SCAN+rVV10 before its lowest atoms were held. For this record DFT relaxed all but the 56 held atoms of the slab's 192 (Al₄₈F₁₄₄), in a periodic cell of 13.87 by 13.87 Å at 88° (1.92 nm²) that is 30 Å high.", "dft": "Plane-wave PAW DFT in our DFT code, with a cutoff of 570 eV (around which the plane waves fade out), the Γ point alone, Gaussian smearing of 0.02 eV and a dipole correction. Each gas is one molecule in a box, at the same cutoff. Structures were converged on r²SCAN+rVV10's own forces, to 0.03 eV/Å unless a doubt says otherwise, by our optimiser, in which a learned potential only chooses the next point. Each energy is then a single point with a search for lower electronic states, magnetic ones included. The values in HSE06-D3(BJ), rev-vdW-DF2, RPBE and ωB97M-V are such single points on r²SCAN+rVV10's structures, and not those methods' own minima or saddles. RPBE has no dispersion term, so can put a state that dispersion binds, as it does a large adsorbed molecule, far too high.", "search": "Each changed surface was searched with the potential PET-MAD-S 1.6, learned from r²SCAN without spin, with D3(BJ) added, in 144 to 576 relaxations from random starts, short hot dynamics, ligands placed anew and hops of anions. Only forms in which every ligand is whole and bonded to the reacting atom, and no other metal atom has moved by over 1.6 Å, were counted. Those counts include a deeper search, from new starts and with more moves of anions, for the surface without its Al atom and 3 F. The vacancy was also searched without the limit on moves. More starts were then made from these states' forms and their relatives' (with other ligands, or more or fewer, on this slab or a like one), and most were first relaxed and ranked with a second learned potential. Such a start led DFT to the given form of [the surface without its Al atom and 3 F, with its other metal atoms free to change sites]. This record's counts and times leave out that ranking, and the starts that weren't kept. Molecules' shapes and spins were searched with the learned potential OrbMol-v2. DFT relaxed the lowest one or few of each, and its own lowest is given. A lower form may exist.", "crystal": "The bulk crystal is AlF₃ in the space group R-3c, relaxed in r²SCAN+rVV10, with a 5×5×5 mesh of k-points."}, "known_errors": ["This sort of step hasn't been checked against measurements on surfaces.", "A search with twice the effort and another seed led DFT to a form of one of the changed surfaces over 0.1 eV lower in 11 of 46 repeated cases (by up to 1.33 eV). Those repeats were made without any deeper search. On halides, slabs with 1.5 to 2.1 times the atoms changed 12 cases' energies by 0.076 eV on average (2.1% of their mean size), and by at most 0.22. VASP, on the same structures and where it found the same total moments, changed 26 cases' energies by 0.035 eV on average (1.3% of their mean size), and by at most 0.18. A finer k-mesh changed 24 cases' energies by 0.007 eV on average (0.2% of their mean size), and by at most 0.08.", "With two or more ligands on the atom, one search alone can miss a far lower form. ", "Molecules and crystals passed our check of the changes between like cases, against measured or tabulated enthalpies, which include the vibrations that these energies lack. r²SCAN+rVV10's mean errors, with their shares of the enthalpies' mean size, were 0.17 eV (5%) for 19 sublimations of halides, 0.10 eV (9%) for 13 gaseous dimers and adducts, 0.31 eV (33%) for 9 gas reactions that each exchange two to four F for Cl (half of it from InF₃ alone) and 0.33 eV (35%) for 4 reactions that form gaseous acetylacetonates. In the first two groups its values mostly lie above the enthalpies. On r²SCAN+rVV10's structures the four shares were 4, 8, 50 and 52% in HSE06-D3(BJ); 11, 10, 39 and 46% in rev-vdW-DF2; 43, 42, 41 and 53% in RPBE; 4, 5, 35 and 24% in ωB97M-V.", "Energies are electronic ones, extrapolated to no smearing, with no zero-point, thermal or entropy terms and no spin–orbit coupling. They hold for this slab and coverage, and the slab's size wasn't varied for this case.", "These are differences between minima. No barrier was calculated, nor any decomposition of the ligands, and each gas is the one written molecule, though some would condense or form larger ones."], "values": [{"quantity": "energy for the atom to leave as its plain halide", "definition": "[the starting surface] → [the surface without its Al atom and 3 F] + AlF₃", "eV": {"r²SCAN+rVV10": 5.7, "HSE06-D3(BJ)": 5.23, "rev-vdW-DF2": 4.76, "RPBE": 3.24, "ωB97M-V": 5.46}, "agreement": "The 4 methods with dispersion agree on the sign, and span 0.94 eV, or 16% of r²SCAN+rVV10's value. RPBE, without dispersion, has the same sign as r²SCAN+rVV10."}, {"quantity": "energy of the whole removal from this site", "definition": "[the starting surface] + 2 CH₃CN → [the surface without its Al atom and 3 F] + AlF₃(CH₃CN)₂", "eV": {"r²SCAN+rVV10": 3.73, "HSE06-D3(BJ)": 3.39, "rev-vdW-DF2": 3.03, "RPBE": 1.92, "ωB97M-V": 3.64}, "agreement": "The 4 methods with dispersion agree on the sign, and span 0.70 eV, or 19% of r²SCAN+rVV10's value. RPBE, without dispersion, has the same sign as r²SCAN+rVV10."}, {"quantity": "energy of the vacancy's healing", "definition": "[the surface without its Al atom and 3 F] → [the surface without its Al atom and 3 F, with its other metal atoms free to change sites]", "eV": {"r²SCAN+rVV10": -0.71, "HSE06-D3(BJ)": -0.54, "rev-vdW-DF2": -0.72, "RPBE": -0.78, "ωB97M-V": -0.74}, "agreement": "The 4 methods with dispersion agree on the sign, and span 0.20 eV, or 28% of r²SCAN+rVV10's value. RPBE, without dispersion, has the same sign as r²SCAN+rVV10."}, {"quantity": "energy of the whole removal from the bulk crystal", "definition": "[one Al atom's share of the bulk crystal] + 2 CH₃CN → AlF₃(CH₃CN)₂", "eV": {"r²SCAN+rVV10": 1.47, "HSE06-D3(BJ)": 1.3, "rev-vdW-DF2": 1.1, "RPBE": 0.49, "ωB97M-V": 1.43}, "agreement": "The 4 methods with dispersion agree on the sign, and span 0.37 eV, or 25% of r²SCAN+rVV10's value. RPBE, without dispersion, has the same sign as r²SCAN+rVV10."}], "notes": ["In 144 relaxations, from the site as it was prepared, the potential found no minimum for the Al atom with 2 CH₃CN on it, or for a state on the way to it. Most often a ligand was no longer bonded to the reacting atom. So the values that need it aren't given.", "The energies of leaving and removal are to the vacancy at the atom's own site. Adding the energy of healing gives them once its neighbours have moved."], "states": {"about": "All of these are r²SCAN+rVV10's, unless a key names another method. An atom's number is its place in the cell, and a bonded neighbour is any atom within about 1.3 times the sum of the covalent radii. A slab's gap and edges are those of the whole thin slab at its k-points, surface states and underside included, so they aren't the material's own. Where a molecule has no bound empty level, its LUMO is a state of its box. The dipole is the whole cell's, and is positive where its positive end is on top. Numbers differ from state to state. Positions are those of the reacting atom, its ligands and their bonded neighbours, or of the atoms around a vacancy, with the vacuum along +z.", "each": [{"state": "the starting surface", "formula": "Al₄₈F₁₄₄", "bonded_neighbours_Å": {"Al16": "F102 1.73, F103 1.75, F101 1.76, F100 1.76, F104 1.76"}, "bonds_that_tie_it_to_the_surface_Å": {"Al16": [1.73, 1.75, 1.76, 1.76, 1.76]}, "bader_charges_e": {"Al16": 2.66}, "gap_eV": {"r²SCAN+rVV10": 6.76, "HSE06-D3(BJ)": 8.2}, "band_edges_from_the_vacuum_eV": {"r²SCAN+rVV10": {"highest_filled": -10.18, "lowest_empty": -3.42}, "HSE06-D3(BJ)": {"highest_filled": -11.37, "lowest_empty": -3.17}}, "dipole_e_Å": 0.0, "positions_Å": "Al16 10.92 3.88 14.53; F100 12.66 4.09 14.42; F101 10.80 5.52 15.13; F102 10.51 4.20 12.88; F103 9.29 3.56 15.10; F104 11.20 2.14 14.41"}, {"state": "the surface with 1 CH₃CN on its Al atom", "formula": "Al₄₈C₂H₃NF₁₄₄", "other_starts_relaxed_by_dft_lie_higher_by_eV": [0.0], "bonded_neighbours_Å": {"Al16": "F103 1.78, F101 1.79, F100 1.81, F102 1.81, F104 1.81, N193 1.93"}, "bonds_that_tie_it_to_the_surface_Å": {"Al16": [1.78, 1.79, 1.81, 1.81, 1.81]}, "ligands'_bonds_to_metal_atoms_Å": ["CH₃CN: N193–Al16 1.93"], "rise_from_its_starting_place_Å": 0.19, "bader_charges_e": {"Al16": 2.65, "N193": -1.5, "sum over the ligands": 0.06}, "gap_eV": {"r²SCAN+rVV10": 6.73, "HSE06-D3(BJ)": 8.16}, "dipole_e_Å": 1.19}, {"state": "CH₃CN", "formula": "C₂H₃N", "bader_charges_e": {"N1": -1.26}}, {"state": "the surface without its Al atom and 3 F", "formula": "Al₄₇F₁₄₁", "other_starts_relaxed_by_dft_lie_higher_by_eV": [0.11, 0.18, 0.31], "bonded_neighbours_Å": {"F100": "Al14 1.70", "F101": "Al17 1.64", "Al35": "F176 1.64, F146 1.74, F91 1.78, F103 1.85, F141 1.87", "Al15": "F174 1.64, F98 1.77, F97 1.80, F99 1.82, F137 1.84", "Al17": "F101 1.64, F60 1.76, F114 1.81, F64 1.83, F102 1.83", "Al44": "F179 1.64, F171 1.72, F166 1.77, F167 1.85, F172 1.88", "F99": "Al43 1.78, Al15 1.82", "Al43": "F170 1.73, F168 1.75, F172 1.76, F169 1.77, F99 1.78"}, "gap_eV": {"r²SCAN+rVV10": 6.02, "HSE06-D3(BJ)": 7.42}, "dipole_e_Å": 0.46, "positions_Å": "Al15 11.12 7.30 14.75; Al17 10.87 0.34 14.80; Al35 7.53 3.87 14.70; Al43 14.56 7.33 14.50; Al44 14.53 3.80 14.86; F99 12.89 7.02 15.03; F100 10.51 4.28 12.85; F101 11.01 1.89 15.33"}, {"state": "AlF₃(CH₃CN)₂", "formula": "AlC₄H₆N₂F₃", "bonded_neighbours_Å": {"Al1": "F3 1.67, F4 1.67, F2 1.67, N5 2.08, N11 2.08"}, "bader_charges_e": {"Al1": 2.62, "F2": -0.89, "F3": -0.89, "F4": -0.89, "N5": -1.38, "N11": -1.37}, "homo_lumo_gap_eV": {"r²SCAN+rVV10": 6.74, "HSE06-D3(BJ)": 8.03}, "positions_Å": "Al1 11.02 7.93 9.16; F2 10.84 8.98 10.45; F3 12.30 8.12 8.09; F4 9.93 6.68 8.93; N5 12.19 6.68 10.33; C6 12.83 5.99 10.99; C7 13.63 5.12 11.81; H8 14.59 4.94 11.33; H9 13.79 5.58 12.79; H10 13.12 4.16 11.95; N11 9.85 9.18 7.98; C12 9.21 9.87 7.33; C13 8.40 10.74 6.52; H14 8.58 10.54 5.46; H15 8.65 11.78 6.73; H16 7.34 10.58 6.74"}, {"state": "AlF₃", "formula": "AlF₃", "bonded_neighbours_Å": {"Al1": "F4 1.63, F3 1.63, F2 1.63"}, "bader_charges_e": {"Al1": 2.6, "F4": -0.87}}, {"state": "the surface without its Al atom and 3 F, with its other metal atoms free to change sites", "formula": "Al₄₇F₁₄₁", "other_starts_relaxed_by_dft_lie_higher_by_eV": [0.34, 0.46, 0.76, 0.89], "bonded_neighbours_Å": {"Al44": "F101 1.77, F100 1.78, F99 1.81, F91 1.90, F102 1.93, F142 1.97", "F102": "Al17 1.89, Al44 1.93", "F99": "Al44 1.81, Al15 1.90", "F100": "Al44 1.78, Al14 1.80", "F101": "Al44 1.77, Al35 1.84", "Al35": "F177 1.63, F175 1.81, F104 1.82, F178 1.83, F101 1.84", "Al16": "F136 1.76, F149 1.78, F105 1.80, F178 1.82, F104 1.82, F103 1.83", "Al33": "F171 1.63, F148 1.77, F147 1.80, F172 1.81, F166 1.89"}, "gap_eV": {"r²SCAN+rVV10": 6.68, "HSE06-D3(BJ)": 8.1}, "dipole_e_Å": 0.27}]}, "run_times": ["r²SCAN+rVV10 relaxation in our DFT code, with the learned potential PET-MAD choosing the steps, 12 runs (188 to 198 atoms): 57 to 247 s each on 16 vCPUs (AMD EPYC, AMD EPYC 9755, Intel Xeon 6975P-C).", "r²SCAN+rVV10 single point in our DFT code, with a search for lower electronic states, 12 runs (188 to 198 atoms): 75 to 319 s each on 16 vCPUs (AMD EPYC, AMD EPYC 9755, Intel Xeon, Intel Xeon 6975P-C).", "search for low forms with the learned potential PET-MAD and D3(BJ), 4 runs (188 to 198 atoms): 2,335 to 7,490 s each on 16 vCPUs (AMD EPYC).", "search for low forms with the learned potential PET-MAD and D3(BJ), 3 runs (188 to 192 atoms): 2,976 to 3,801 s each on 32 vCPUs (AMD EPYC).", "rev-vdW-DF2 single point in our DFT code, with a search for lower electronic states, 4 runs (188 to 198 atoms): 57 to 162 s each on 16 vCPUs (AMD EPYC, AMD EPYC 9755).", "RPBE single point in our DFT code, with a search for lower electronic states, 4 runs (188 to 198 atoms): 40 to 109 s each on 16 vCPUs (AMD EPYC, AMD EPYC 9755, Intel Xeon).", "HSE06-D3(BJ) single point in our DFT code, with a search for lower electronic states, 2 runs (188 to 192 atoms): 16 to 24 s each on one H200.", "ωB97M-V single point in our DFT code, with a search for lower electronic states, 2 runs (188 to 192 atoms): 45 to 52 s each on one H200.", "HSE06-D3(BJ) single point in our DFT code, with a search for lower electronic states (198 atoms): 564 s on 16 vCPUs (AMD EPYC).", "a run of our DFT code that needed more memory (198 atoms): 781 s on 16 vCPUs (AMD EPYC).", "ωB97M-V single point in our DFT code, with a search for lower electronic states, 2 runs (188 to 198 atoms): 46 to 56 s each on one H100.", "search for a molecule's low forms with the learned potential OrbMol-v2, 3 runs (4 to 16 atoms): 13 to 70 s each on 8 vCPUs (AMD EPYC).", "r²SCAN+rVV10 relaxation of a molecule in our DFT code, with the learned potential OrbMol-v2 choosing the steps, 3 runs (4 to 16 atoms): 13 to 71 s each on 16 vCPUs (AMD EPYC).", "r²SCAN+rVV10 single point of a molecule in our DFT code, with a search for lower electronic states, 2 runs (4 to 6 atoms): 29 to 62 s each on 8 vCPUs (AMD EPYC, Intel Xeon).", "rev-vdW-DF2 single point of a molecule in our DFT code, with a search for lower electronic states, 2 runs (4 to 6 atoms): 18 to 24 s each on 8 vCPUs (AMD EPYC).", "RPBE single point of a molecule in our DFT code, with a search for lower electronic states, 2 runs (4 to 6 atoms): 10 to 12 s each on 8 vCPUs (AMD EPYC).", "HSE06-D3(BJ) single point of a molecule in our DFT code, with a search for lower electronic states, 2 runs (4 to 6 atoms): 20 to 26 s each on 8 vCPUs (AMD EPYC).", "a run of our DFT code that needed more memory (6 atoms): 226 s on 8 vCPUs (Intel Xeon).", "ωB97M-V single point of a molecule in our DFT code, with a search for lower electronic states, 2 runs (6 to 16 atoms): 77 to 245 s each on 16 vCPUs (AMD EPYC).", "r²SCAN+rVV10 single point of a molecule in our DFT code, with a search for lower electronic states (16 atoms): 30 s on 16 vCPUs (AMD EPYC).", "rev-vdW-DF2 single point of a molecule in our DFT code, with a search for lower electronic states (16 atoms): 45 s on 16 vCPUs (Intel Xeon).", "RPBE single point of a molecule in our DFT code, with a search for lower electronic states (16 atoms): 34 s on 16 vCPUs (AMD EPYC).", "HSE06-D3(BJ) single point of a molecule in our DFT code, with a search for lower electronic states (16 atoms): 72 s on 16 vCPUs (Intel Xeon).", "ωB97M-V single point of a molecule in our DFT code, with a search for lower electronic states (4 atoms): 63 s on 8 vCPUs (AMD EPYC).", "HSE06-D3(BJ) single point in our DFT code, with a search for lower electronic states (188 atoms): 29 s on one H100.", "r²SCAN+rVV10 single point of the bulk crystal in our DFT code, with a search for lower electronic states (8 atoms): 4 s on 16 vCPUs (AMD EPYC).", "rev-vdW-DF2 single point of the bulk crystal in our DFT code, with a search for lower electronic states (8 atoms): 4 s on 16 vCPUs (AMD EPYC).", "RPBE single point of the bulk crystal in our DFT code, with a search for lower electronic states (8 atoms): 3 s on 16 vCPUs (AMD EPYC).", "HSE06-D3(BJ) single point of the bulk crystal in our DFT code, with a search for lower electronic states (8 atoms): 42 s on 16 vCPUs (AMD EPYC).", "ωB97M-V single point of the bulk crystal in our DFT code, with a search for lower electronic states (8 atoms): 23 s on one H200."]}